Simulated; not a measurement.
{"material": "amorphous Si₉₃H₇ at 2.303 g/cm³", "nominal_atomic_percent": {"H": 7.0, "Si": 93.0}, "how_its_cells_were_made": "Learned potentials (NEPs) cooled 6 melts of about 105 atoms (starting temperature 2000 to 2300 K) at 4.8 to 320 K/ps, at the stated density. Of several coolings of each, the amorphous one of lowest energy was annealed by the learned potential PET-MAD. The amorphous ones were 5 from NEP89 and 1 from the NEP fitted to PBEsol. VASP, in r²SCAN+rVV10 without spin, then relaxed each glass's atoms at 0 K. Springs hindered gas molecules from forming while it was hot. The density is an input. So fast a quench leaves far more dangling bonds than a real film has, and the composition may really crystallise or unmix.", "cell": "Number 4 of 6. One cell's values scatter about the glass's.", "atoms_in_the_cell": {"H": 8, "Si": 99}, "structure": {"method": "A learned potential's quench, last relaxed in r²SCAN+rVV10 by our DFT code.", "cubic_cell_side_angstrom": 12.621, "positions_angstrom": {"H": [[12.41, 3.99, 6.5], [10.03, 6.94, 10.3], [11.64, 7.41, 12.55], [1.81, 4.17, 8.09], [0.3, 2.58, 9.03], [10.4, 5.13, 9.16], [11.37, 2.24, 6.65], [11.64, 5.01, 11.18]], "Si": [[7.71, 8.05, 11.86], [10.84, 0.97, 7.23], [4.6, 12.21, 7.73], [8.75, 6.75, 0.91], [12.37, 11.78, 7.33], [4.08, 2.92, 8.97], [3.78, 10.95, 5.89], [0.74, 4.01, 9.12], [1.4, 11.13, 5.73], [1.83, 4.41, 11.19], [1.73, 6.36, 5.95], [10.65, 9.94, 4.14], [6.33, 1.19, 10.96], [10.05, 0.79, 0.49], [4.61, 12.5, 4.28], [3.02, 0.14, 0.72], [4.19, 4.13, 2.64], [8.72, 11.69, 9.29], [10.92, 7.38, 1.25], [8.99, 0.17, 6.08], [4.75, 5.0, 8.22], [3.94, 3.48, 11.2], [5.12, 10.6, 9.43], [2.14, 3.14, 2.23], [7.6, 7.22, 8.4], [0.65, 9.05, 8.48], [9.1, 4.4, 0.4], [3.73, 7.62, 11.09], [8.5, 5.99, 4.26], [1.01, 0.98, 0.0], [10.33, 10.05, 9.73], [12.49, 6.39, 2.76], [9.47, 2.69, 1.93], [7.51, 1.88, 2.86], [12.45, 0.39, 10.77], [11.78, 0.85, 3.71], [9.95, 12.12, 4.14], [1.5, 9.49, 1.94], [12.57, 7.39, 4.9], [2.29, 2.22, 5.86], [1.18, 12.58, 8.98], [5.56, 1.49, 5.7], [5.68, 6.94, 12.16], [4.6, 1.61, 12.5], [3.73, 7.06, 4.98], [5.49, 7.54, 1.78], [3.46, 9.91, 11.05], [5.02, 8.9, 5.79], [7.06, 9.26, 4.5], [3.35, 10.49, 0.72], [9.09, 8.06, 10.01], [10.38, 9.61, 1.85], [6.9, 5.02, 9.16], [12.07, 10.74, 11.22], [5.97, 1.66, 8.47], [8.45, 3.66, 6.42], [1.9, 7.19, 8.08], [5.45, 9.91, 1.5], [1.29, 0.49, 4.55], [0.41, 9.61, 4.25], [10.2, 4.55, 5.16], [1.02, 4.14, 5.68], [6.86, 11.55, 10.66], [12.28, 10.54, 0.95], [5.9, 4.8, 11.28], [2.85, 0.88, 2.9], [3.69, 6.48, 2.69], [7.96, 2.93, 8.55], [11.25, 9.74, 7.6], [0.82, 3.26, 0.27], [7.72, 1.88, 5.19], [8.99, 11.28, 0.82], [1.72, 6.67, 11.76], [4.77, 5.24, 5.94], [4.24, 3.23, 4.89], [12.08, 0.19, 1.5], [8.87, 7.19, 6.39], [9.58, 1.32, 9.19], [11.06, 6.34, 6.46], [0.43, 4.19, 3.41], [8.1, 12.27, 2.7], [9.03, 9.46, 5.87], [4.03, 7.1, 8.88], [7.81, 11.08, 7.16], [2.85, 1.23, 7.96], [5.64, 8.61, 8.09], [11.23, 3.91, 12.11], [7.17, 10.22, 12.52], [1.48, 10.5, 10.03], [11.74, 5.61, 8.67], [7.04, 5.31, 5.79], [5.84, 2.78, 1.5], [7.23, 3.18, 12.22], [6.24, 11.09, 3.36], [1.69, 7.17, 1.52], [10.69, 1.83, 11.12], [7.56, 7.52, 2.83], [0.3, 7.22, 9.89], [11.08, 3.05, 3.56]]}}, "density": {"method": "It's an input.", "g_per_cm3": 2.3}, "pressure": {"method": "The static pressure at that density, in r²SCAN+rVV10 by our DFT code.", "known_error": "It was within 1.5 GPa of VASP's in 19 films. It depends on the quench, and isn't a prediction of a deposited film's stress.", "gpa": 1.8}, "thermal_conductivity": {"method": "Calculated by the harmonic theory of Allen and Feldman, in r²SCAN+rVV10 without spin, by our plane-wave PAW DFT code. That relaxed the cell's atoms again at its volume, to 0.003 eV/Å, and found its force constants by perturbation theory, at 500 eV and the k-point (¼, ¼, ¼). They were interpolated to 4×4×4 wavevectors. The long-ranged forces of the Born charges are left out in this cell, where the filled and empty levels at that k-point, which may be a defect's, lie within 0.5 eV, and the levels there are smeared by 0.05 eV. A mode's diffusivity sums its couplings to the others by the heat flux, and we gave that sum's delta function a Gaussian's standard deviation of 1.1 meV, which is four spacings of the lower half of the modes. The modes have Bose–Einstein statistics, and the structure is frozen at every temperature. Anharmonicity, the long free paths of sound waves, any electrons' heat and a film's interfaces are left out.", "known_error": "It failed its check, and can read far too low. For 17 films of silicon nitride, silicon and carbon at room temperature, it gave a median 0.7 of the measured value, and 0.4 to 1.0 for eight in ten. It told them apart no better than one constant does. Hydrogenated silicon came out at a third of the measured value, and a bulk diamond-like carbon at under a tenth. Three carbon films read 0.8 to 1.5 at room temperature, and 0.4 to 0.9 at 100 K.", "cautions": ["Some of these results are doubtful; see the notes after them."], "at_300_k_w_per_m_k": 0.684, "along_x_y_and_z_at_300_k_w_per_m_k": [0.69, 0.718, 0.644], "by_temperature_w_per_m_k": {"100 K": 0.425, "150 K": 0.548, "200 K": 0.617, "250 K": 0.658, "300 K": 0.684, "400 K": 0.713, "500 K": 0.727, "600 K": 0.735}, "notes_on_the_results": {"cautions": ["In this cell, halving or doubling the Gaussian changes the value at 100 K by 13%."]}}, "run_times": ["r²SCAN+rVV10 relaxation, perturbation theory and Allen–Feldman sums in our DFT code (107 atoms): 1,689 s on 16 vCPUs (AMD EPYC)."]}